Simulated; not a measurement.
{"property": "binding energies and charge levels of a defect pair", "host": "zinc-blende InP", "formula": "InP", "space_group": "F-43m", "defect": "N on a site of P next to a vacancy of In", "symbol": "N_P–v_In", "method": "The defects' values and the gaps are calculated by DFT, and not measured. The main ones are the hybrid HSE06's, with r²SCAN's beside them where those were obtained. The program is the DFT code (and for some runs version 0.2.0), a plane-wave PAW code, at 420 eV, with one mean-value k-point in each supercell. In every functional the cell is held at r²SCAN's lattice, and the host's sites and the distances between them are r²SCAN's. At each charge r²SCAN relaxed many starts in the small cell (sites, bonds made or broken, spins and random moves), and the best of those in the main cell. HSE06 then relaxed the best few at the charges that might be stable, with further starts where a carrier might settle on one atom. In the main cell the lowest states' energies add r²SCAN's change from that k-point to a 2×2×2 mesh. Charged cells have Kumagai and Oba's correction (Phys. Rev. B 89, 195205), by our own code, with the static permittivity. Band edges are the perfect crystal's in the same functional, a hybrid's from a coarse mesh plus r²SCAN's change to a fine one, and they aren't shifted to the measured gap. As a check of the size, r²SCAN's lowest structures were relaxed again in the large cell. There is no spin–orbit coupling, dispersion term or vibrational energy. Each run's spin is collinear and fixed. Open shells with no net spin were tried only on dangling bonds in a covalent crystal, or where some moments had turned over by themselves. Holes on separate anions were mostly tried only with parallel spins, so their net spin is undecided.", "known_error": "Against 60 measured levels of pairs, most of them in Si and none a deep one in an oxide, this method's HSE06 missed by 0.09 eV on average and by at most 0.42, so close levels or spins may be in the wrong order, and 14 of the 60 came out metastable or at or beyond a band's edge. Against 18 measured binding energies HSE06 missed by 0.21 eV on average and by at most 0.74, nearly always binding too strongly. Other functionals' values weren't checked against measurements. Levels in wide-gap oxides and nitrides are probably less sure, since they move with the share of exact exchange. The large cell moved about 95% of r²SCAN's levels and bindings by 0.09 eV or less, though it tends to move a layered host's further. Searching 61 defects again, with three times the random moves, found a lower state in HSE06 for 5 of them, by 0.2 to 0.5 eV, and at 7 of 183 stable charges.", "definitions": "The two parts are nearest neighbours of their kinds of site, and an interstitial lies beside its partner or on an atom beside it. A binding energy is the separate parts' energy less the pair's, so it's positive where they attract. At a fixed charge the parts share it in the cheapest way that their counted states allow, which may leave a hole (h⁺) or an electron (e⁻) to the crystal. At a given Fermi level each has its own stable charge, and electrons come and go at that level. A neutral defect is the lowest of its neutral state and its charged ones with their carriers given to the crystal, at the band's edge or self-trapped. Each charge has the lowest sites, shape and spin that were found for it, so a level may join states on unlike sites. Levels are thermodynamic. Stable charges, structures and unlabelled values are HSE06's. A level at or just beyond an edge is of a localised state, and may lie inside the real gap, above all where HSE06's is too narrow. Another functional's values are for the same charges, from its own valence band, and may lie outside its own gap. They're left out where no such state was obtained in it, or its lowest isn't counted. A state isn't counted if a carrier has over 30% of its weight spread on the far half of the atoms, so shallow, hydrogen-like levels are missing, and such a donor or acceptor shows as charged across the gap. Nor is one in which the host breaks down at an extreme charge, by joining its anions with more holes than the parts bring or by further atoms leaving their sites, though most that have a milder charge's shape do count, as do most pairs with v_O at +2. Such states weren't searched in full. A state's energy is its cell's less the perfect cell's, with its electrons exchanged at the valence band's top and no reservoir for its atoms. Its nearest atoms are in Å from its middle. An atom's moment is the spin in its share of the cell, which can be a neighbour's dangling bond's. A small v is a vacancy.", "notes_with_values_in_HSE06_unless_they_name_another_method": ["Some of these results are doubtful; see the notes after them."], "band_gap_eV": {"HSE06": 1.35, "r2SCAN": 1.03}, "binding_energies": {"at_fixed_charge": [{"reaction": "N_P(0) + v_In(0) + 3 h⁺ → N_P–v_In(+3)", "doubt": "Undecided, since in HSE06 it would move by -1.3 eV with the rearranged states that aren't counted.", "binding_eV": {"HSE06": 2.03}}, {"reaction": "N_P(0) + v_In(0) + h⁺ → N_P–v_In(+1)", "doubt": "Undecided, since in HSE06 it would move by -1.0 eV with the rearranged states that aren't counted.", "binding_eV": {"HSE06": 1.23}}, {"reaction": "N_P(0) + v_In(-2) → N_P–v_In(-2)", "binding_eV": {"HSE06": 0.21, "r2SCAN": 0.13, "r2SCAN_in_the_large_cell": 0.13}}, {"reaction": "N_P(0) + v_In(-3) → N_P–v_In(-3)", "binding_eV": {"HSE06": 0.28, "r2SCAN": 0.17, "r2SCAN_in_the_large_cell": 0.17}}], "by_fermi_level_in_HSE06": [{"fermi_level": "the valence band's top", "reaction": "N_P(0) + v_In(0) → N_P–v_In(+3) + 3 e⁻", "doubt": "Undecided, since in HSE06 it would move by -1.3 eV with the rearranged states that aren't counted.", "binding_eV": {"HSE06": 2.03}}, {"fermi_level": "mid-gap", "reaction": "N_P(0) + v_In(-2) → N_P–v_In(+1) + 3 e⁻", "binding_eV": {"HSE06": 0.47}}, {"fermi_level": "the conduction band's bottom", "reaction": "N_P(0) + v_In(-3) → N_P–v_In(-3)", "binding_eV": {"HSE06": 0.28}}], "between_neutral_defects_in_HSE06": {"binding_eV": {"HSE06": 0.17}, "with_their_carriers_in_the_crystal": []}, "further_apart_in_r2SCAN": {"charge": -3, "about": "Some pairings beyond nearest neighbours, on the nearest pair's kinds of site, each relaxed once at its spin, with no search. A negative energy means that it's bound more strongly.", "pairings": [{"sites_apart_Å": 4.9, "energy_above_the_nearest_pair_eV": {"r2SCAN": 0.21}}]}}, "stable_charges_in_HSE06": [3, 1, -2, -3], "charge_transition_levels": [{"transition": "(+3/+1)", "above_valence_band_eV": {"HSE06": 0.4}, "below_conduction_band_in_HSE06_eV": 0.95}, {"transition": "(+1/-2)", "above_valence_band_eV": {"HSE06": 0.76}, "below_conduction_band_in_HSE06_eV": 0.59}, {"transition": "(-2/-3)", "above_valence_band_eV": {"HSE06": 0.89, "r2SCAN": 0.65, "r2SCAN_in_the_large_cell": 0.65}, "below_conduction_band_in_HSE06_eV": 0.46}], "levels_of_metastable_charges_between": [{"transition": "(+3/+2)", "above_valence_band_eV": {"HSE06": 0.59, "r2SCAN": 0.25}, "below_conduction_band_in_HSE06_eV": 0.76}, {"transition": "(+2/+1)", "above_valence_band_eV": {"HSE06": 0.21}, "below_conduction_band_in_HSE06_eV": 1.14}, {"transition": "(+1/0)", "above_valence_band_eV": {"HSE06": 1.06}, "below_conduction_band_in_HSE06_eV": 0.29}, {"transition": "(0/-1)", "above_valence_band_eV": {"HSE06": 0.56, "r2SCAN": 0.26}, "below_conduction_band_in_HSE06_eV": 0.8}, {"transition": "(-1/-2)", "above_valence_band_eV": {"HSE06": 0.67, "r2SCAN": 0.42}, "below_conduction_band_in_HSE06_eV": 0.68}], "levels_at_or_just_beyond_an_edge_in_HSE06": [{"transition": "(+5/+3)", "above_valence_band_eV": {"HSE06": 0.01, "r2SCAN": -0.32, "r2SCAN_in_the_large_cell": -0.31}, "below_conduction_band_in_HSE06_eV": 1.35}], "parts_alone": {"N_P": {"stable_charges_in_HSE06": [0], "charge_transition_levels": []}, "v_In": {"stable_charges_in_HSE06": [0, -1, -2, -3], "charge_transition_levels": [{"transition": "(0/-1)", "above_valence_band_eV": {"HSE06": 0.62, "r2SCAN": 0.32, "r2SCAN_in_the_large_cell": 0.33}, "below_conduction_band_in_HSE06_eV": 0.73}, {"transition": "(-1/-2)", "above_valence_band_eV": {"HSE06": 0.64, "r2SCAN": 0.45, "r2SCAN_in_the_large_cell": 0.46}, "below_conduction_band_in_HSE06_eV": 0.71}, {"transition": "(-2/-3)", "above_valence_band_eV": {"HSE06": 0.96, "r2SCAN": 0.7, "r2SCAN_in_the_large_cell": 0.69}, "below_conduction_band_in_HSE06_eV": 0.39}]}}, "states": [{"method": "HSE06, with r²SCAN's change to the finer mesh in its energy", "charge": 5, "stable_for_fermi_levels_eV": null, "net_spin_μB": 0, "structure": "One P lies 0.64 Å from a 4-fold site of In, with 1 N at 1.55 Å and 1 P at 2.22 Å. One N lies 0.97 Å from a 4-fold site of In, with 2 P at 1.55 to 1.67 Å. A 4-fold site of P is empty, 2.75 Å from the P and 3.02 Å from the N. A 4-fold site of P is empty, 2.40 Å from the P and 2.82 Å from the N. The two empty sites are 4.18 Å apart. Those two atoms are 1.55 Å apart.", "energy_eV": {"HSE06": 5978.517}, "of_which_Kumagai_Oba_correction_eV": 1.623}, {"method": "HSE06, with r²SCAN's change to the finer mesh in its energy", "charge": 4, "stable_for_fermi_levels_eV": null, "net_spin_μB": 1, "structure": "One P lies 0.67 Å from a 4-fold site of In, with 1 N at 1.58 Å and 1 P at 2.26 Å. One N lies 0.94 Å from a 4-fold site of In, with 2 P at 1.58 to 1.65 Å. A 4-fold site of P is empty, 2.46 Å from the P and 2.80 Å from the N. A 4-fold site of P is empty, 2.45 Å from the P and 2.80 Å from the N. The two empty sites are 4.18 Å apart. Those two atoms are 1.58 Å apart. Its largest moments, in μB, are 0.32 on P and 0.21 on N.", "energy_eV": {"HSE06": 5978.658}, "of_which_Kumagai_Oba_correction_eV": 0.94}, {"method": "HSE06, with r²SCAN's change to the finer mesh in its energy", "charge": 3, "stable_for_fermi_levels_eV": [0.01, 0.4], "net_spin_μB": 0, "structure": "One P lies 0.68 Å from a 4-fold site of In, with 1 N at 1.55 Å and 1 P at 2.23 Å. One N lies between the sites, with 2 P at 1.55 to 1.66 Å. A 4-fold site of P is empty, 2.87 Å from the P and 3.14 Å from the N. A 4-fold site of P is empty, 2.31 Å from the P and 2.75 Å from the N. The two empty sites are 4.18 Å apart. Those two atoms are 1.55 Å apart. Of the host's other atoms, these have drawn together: In–In from 4.18 to 3.23 Å.", "energy_eV": {"HSE06": 5978.53}, "of_which_Kumagai_Oba_correction_eV": 0.474, "nearest_atoms": ["P -0.33 -0.60 0.59", "N 0.66 0.49 1.04", "P 1.37 1.52 2.15", "In -2.81 0.43 -2.17", "In -0.53 2.72 -2.20", "P -1.65 -1.43 2.17", "In -3.36 3.24 0.85", "In -0.48 -3.15 -2.59", "In 3.07 0.38 -2.61", "In 3.11 -3.22 0.99", "In 2.77 3.07 0.64", "In 2.83 0.03 3.70"]}, {"method": "HSE06, with r²SCAN's change to the finer mesh in its energy", "charge": 2, "stable_for_fermi_levels_eV": null, "net_spin_μB": 1, "structure": "One P lies between the sites, with 1 N at 1.58 Å and 1 P at 2.29 Å. One N lies between the sites, with 2 P at 1.58 to 1.65 Å. A 4-fold site of P is empty, 3.32 Å from the P and 3.25 Å from the N. A 4-fold site of In is empty, 1.02 Å from the P and 1.13 Å from the N. A 4-fold site of P is empty, 1.87 Å from the P and 2.57 Å from the N. Those two atoms are 1.58 Å apart. Of the host's other atoms, these have drawn together: In–In from 4.18 to 3.22 Å. Its largest moments, in μB, are 0.28 on P, 0.24 on N and 0.16 on In.", "energy_eV": {"HSE06": 5979.117}, "of_which_Kumagai_Oba_correction_eV": 0.144}, {"method": "HSE06, with r²SCAN's change to the finer mesh in its energy", "charge": 1, "stable_for_fermi_levels_eV": [0.4, 0.76], "net_spin_μB": 0, "structure": "One P lies 0.59 Å from a 4-fold site of In, with 1 N at 1.55 Å and 1 P at 2.24 Å. One N lies 0.96 Å from a 4-fold site of In, with 2 P at 1.55 to 1.66 Å. A 4-fold site of P is empty, 2.57 Å from the P and 2.94 Å from the N. A 4-fold site of P is empty, 2.53 Å from the P and 2.90 Å from the N. The two empty sites are 4.18 Å apart. Those two atoms are 1.55 Å apart. Of the host's other atoms, these have drawn together: In–In from 4.18 to 3.17 Å and In–In from 4.18 to 3.23 Å.", "energy_eV": {"HSE06": 5979.331}, "of_which_Kumagai_Oba_correction_eV": -0.004, "nearest_atoms": ["P -0.46 -0.47 0.55", "N 0.59 0.56 1.04", "P 1.44 1.45 2.16", "In -2.95 0.32 -1.88", "In 2.85 -0.44 -1.89", "In 2.85 -2.70 0.33", "In -3.00 2.63 0.38", "P -1.58 -1.51 2.18", "In -0.28 -3.12 -2.46", "In 0.16 3.05 -2.47", "In 2.96 2.90 0.69", "In 2.92 -0.09 3.65", "In -0.14 2.92 3.63"], "next_state_found": {"method": "HSE06, with r²SCAN's change to the finer mesh in its energy", "higher_by_eV": {"HSE06": 0.04}, "net_spin_μB": 0, "structure": "One P lies 0.61 Å from a 4-fold site of In, with 1 N at 1.55 Å and 1 P at 2.23 Å. One N lies 0.95 Å from a 4-fold site of In, with 2 P at 1.55 to 1.66 Å. A 4-fold site of P is empty, 2.56 Å from the P and 2.94 Å from the N. A 4-fold site of P is empty, 2.57 Å from the P and 2.89 Å from the N. The two empty sites are 4.18 Å apart. Those two atoms are 1.55 Å apart. Of the host's other atoms, these have drawn together: In–In from 4.18 to 3.21 Å and In–In from 4.18 to 3.25 Å."}}, {"method": "HSE06, with r²SCAN's change to the finer mesh in its energy", "charge": 0, "stable_for_fermi_levels_eV": null, "net_spin_μB": 1, "structure": "One P lies 0.75 Å from a 4-fold site of In, with 1 N at 1.59 Å and 1 P at 2.23 Å. One N lies 0.87 Å from a 4-fold site of In, with 2 P at 1.59 to 1.66 Å. A 4-fold site of P is empty, 2.43 Å from the P and 2.68 Å from the N. A 4-fold site of P is empty, 2.57 Å from the P and 2.85 Å from the N. The two empty sites are 4.18 Å apart. Those two atoms are 1.59 Å apart. Of the host's other atoms, these have drawn together: In–In from 4.18 to 3.17 Å and In–In from 4.18 to 3.28 Å. Its largest moments, in μB, are 0.34 on P and 0.14 on N.", "energy_eV": {"HSE06": 5980.389}, "of_which_Kumagai_Oba_correction_eV": 0}, {"method": "HSE06, with r²SCAN's change to the finer mesh in its energy", "charge": -1, "stable_for_fermi_levels_eV": null, "net_spin_μB": 2, "structure": "One N lies 0.62 Å from a 4-fold site of P, with 3 In at 2.21 to 2.22 Å. A 4-fold site of In is empty, 3.17 Å from the N. Its largest moments, in μB, are 0.92 on N and 0.74 on P.", "energy_eV": {"HSE06": 5980.945}, "of_which_Kumagai_Oba_correction_eV": 0.181}, {"method": "HSE06, with r²SCAN's change to the finer mesh in its energy", "charge": -2, "stable_for_fermi_levels_eV": [0.76, 0.89], "net_spin_μB": 1, "structure": "One N lies 0.45 Å from a 4-fold site of P, with 3 In at 2.09 to 2.10 Å. A 4-fold site of In is empty, 3.00 Å from the N. Its largest moments, in μB, are 0.76 on P.", "energy_eV": {"HSE06": 5981.613}, "of_which_Kumagai_Oba_correction_eV": 0.541, "nearest_atoms": ["N 0.87 0.87 0.87", "In 1.93 -0.61 1.90", "In -0.61 1.93 1.90", "In 1.91 1.91 -0.63", "P -2.20 0.41 -2.15", "P 0.41 -2.20 -2.15", "P -2.45 -2.45 0.67"], "next_state_found": {"method": "HSE06, with r²SCAN's change to the finer mesh in its energy", "higher_by_eV": {"HSE06": 0.11}, "net_spin_μB": 1, "structure": "One N lies 0.45 Å from a 4-fold site of P, with 3 In at 2.10 Å. A 4-fold site of In is empty, 3.00 Å from the N. Its largest moments, in μB, are 0.37 on P and 0.33 on P."}}, {"method": "HSE06, with r²SCAN's change to the finer mesh in its energy", "charge": -3, "stable_for_fermi_levels_eV": [0.89, 1.35], "net_spin_μB": 0, "structure": "One N lies 0.46 Å from a 4-fold site of P, with 3 In at 2.09 Å. A 4-fold site of In is empty, 3.02 Å from the N.", "energy_eV": {"HSE06": 5982.504}, "of_which_Kumagai_Oba_correction_eV": 1.061, "nearest_atoms": ["N -0.87 -0.87 0.87", "In -1.90 -1.90 -0.63", "In -1.90 0.63 1.90", "In 0.63 -1.90 1.90", "P -0.42 2.18 -2.18", "P 2.18 -0.42 -2.19", "P 2.18 2.19 0.42"]}], "search": {"charges_tried": [-5, -4, -3, -2, -1, 0, 1, 2, 3, 4, 5, 6, 7], "r2SCAN_relaxations_in_the_small_cell": 914, "r2SCAN_relaxations_in_the_main_cell": 130, "HSE06_relaxations": 41}, "host_crystal": {"lattice": "relaxed in r²SCAN", "primitive_cell_Å": ["2.9536 -2.9536 0.0000", "-2.9536 0.0000 -2.9536", "2.9536 2.9536 0.0000"], "atoms_Å": ["In 0.0000 0.0000 0.0000", "P 1.4768 -1.4768 -1.4768"], "static_permittivity_in_r2SCAN_xx_yy_zz": [12.7, 12.7, 12.7], "supercells": {"small": {"atoms": 64, "nearest_image_Å": 11.8}, "main": {"atoms": 216, "nearest_image_Å": 17.7, "matrix": [[-3, -6, -3], [-3, 0, 3], [-3, 0, -3]], "k_point": [0.23, -0.23, -0.25]}, "large": {"atoms": 512, "nearest_image_Å": 23.6}}}, "notes_on_the_results": {"notes_with_values_in_HSE06_unless_they_name_another_method": ["N_P–v_In(+5) has more of the host's atoms off their sites than at -3, so its further carriers may be held by the rearranged host as much as by the defect.", "N_P–v_In(+3) is metastable: in r²SCAN the same atoms are 0.67 eV lower as another defect, which isn't counted and wasn't itself searched. There: One P lies 0.54 Å from a 4-fold site of In, with 1 N at 1.72 Å and 2 P at 2.39 Å. One N lies 0.36 Å from a 4-fold site of P, with 1 P at 1.72 Å and 3 In at 2.33 to 2.47 Å. A 4-fold site of P is empty, 2.74 Å from the P and 4.04 Å from the N. Those two atoms are 1.72 Å apart.", "N_P–v_In(+3) has more of the host's atoms off their sites than at -3, so its further carriers may be held by the rearranged host as much as by the defect.", "N_P–v_In(+1) is metastable: in r²SCAN the same atoms are 0.81 eV lower as another defect, which isn't counted and wasn't itself searched. There: One P lies 0.57 Å from a 4-fold site of In, with 1 N at 1.72 Å and 2 P at 2.40 Å. One N lies 0.35 Å from a 4-fold site of P, with 1 P at 1.72 Å and 3 In at 2.30 to 2.47 Å. A 4-fold site of P is empty, 2.77 Å from the P and 4.07 Å from the N. Those two atoms are 1.72 Å apart.", "N_P–v_In(+1) has more of the host's atoms off their sites than at -3, so its further carriers may be held by the rearranged host as much as by the defect.", "N_P–v_In(0) is metastable: in r²SCAN the same atoms are 0.47 eV lower as another defect, which isn't counted and wasn't itself searched. There: One P lies 0.49 Å from a 4-fold site of In, with 1 N at 1.71 Å and 2 P at 2.37 Å. One N lies 0.50 Å from a 4-fold site of P, with 1 P at 1.71 Å and 3 In at 2.25 to 2.47 Å. A 4-fold site of P is empty, 2.82 Å from the P and 4.07 Å from the N. Those two atoms are 1.71 Å apart. Its largest moments, in μB, are 0.13 on In and 0.12 on In.", "N_P–v_In(0) has more of the host's atoms off their sites than at -3, so its further carriers may be held by the rearranged host as much as by the defect.", "In r²SCAN, at some Fermi levels, the atoms of N_P–v_In are lower as another defect of charge +1, which isn't counted. There: One P lies 0.57 Å from a 4-fold site of In, with 1 N at 1.72 Å and 2 P at 2.40 Å. One N lies 0.35 Å from a 4-fold site of P, with 1 P at 1.72 Å and 3 In at 2.30 to 2.47 Å. A 4-fold site of P is empty, 2.77 Å from the P and 4.07 Å from the N. Those two atoms are 1.72 Å apart.", "N_P–v_In(+1) has a state in which atoms of the host have joined or left their sites, which isn't counted, whether the host or a guest holds the further holes. It would lie under the less positive charges for a Fermi level below 0.84 eV. The state that is given lies 0.22 eV above it.", "v_In(0) is metastable: in r²SCAN the same atoms are 0.75 eV lower as another defect, which isn't counted and wasn't itself searched. There: One P lies on a 4-fold site of In, with 3 P at 2.27 to 2.28 Å. A 4-fold site of P is empty, 2.61 Å from the P. Of the host's other atoms, these have drawn together: In–In from 4.18 to 3.20 Å and In–In from 4.18 to 3.20 Å. Its largest moments, in μB, are 0.21 on In and 0.21 on In.", "v_In(0) has more of the host's atoms off their sites than at -3, so its further carriers may be held by the rearranged host as much as by the defect.", "v_In(-1) has another spin within 0.1 eV, so its spin is undecided.", "In r²SCAN, at some Fermi levels, the atoms of v_In are lower as another defect of charge +1, which isn't counted. There: One P lies on a 4-fold site of In, with 3 P at 2.27 Å. A 4-fold site of P is empty, 2.64 Å from the P.", "v_In(+1) has a state in which atoms of the host have joined or left their sites to take the further holes, which isn't counted. It would lie under the less positive charges for a Fermi level below 0.85 eV."]}, "run_times": ["search of many r²SCAN relaxations, four at a time, in the small cell, 17 runs (63 to 64 atoms): 739 to 7,633 s each on 16 vCPUs (AMD EPYC, Intel Xeon).", "r²SCAN relaxation, in the main cell, 132 runs: 4 to 22 s each on one H100.", "HSE06 band edges, in the primitive cell (2 atoms): 10 s on 32 vCPUs (AMD EPYC).", "r²SCAN band edges, in the primitive cell, 2 runs (2 atoms): 5 to 24 s each on 32 vCPUs (AMD EPYC).", "HSE06 relaxation, in the main cell, 42 runs: 12 to 74 s each on one H100.", "r²SCAN single point, in the main cell on 2×2×2 k-points, 48 runs: 8 to 16 s each on one H100.", "r²SCAN single point, in the main cell, 20 runs: 4 to 7 s each on one H100.", "r²SCAN relaxation, in the large cell, 6 runs: 12 to 31 s each on one H100."]}